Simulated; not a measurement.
{"formula": "Hf2ZrRh3", "space_group": "P-3m1", "property": "optical response and colour of a metal", "method": {"name": "r²SCAN", "program": "dft", "known_error": "In our tests on 21 metals, its reflectance near 633 nm missed the measured one by 4 percentage points in the median, but by 19 to 28 in copper, TiN and AuAl₂, and in an earlier test by 38 in VN."}, "notes": ["The spectrum is that of independent particles, without local fields or spin–orbit coupling. The free electrons' damping isn't calculated, but taken as 0.1 eV. The transitions between bands are smeared by 0.1 eV, and their lifetimes, which would smooth peaks and dips, are left out.", "A reflectance is a flat surface's at normal incidence, and the colour is that of its mirror reflection in daylight. They and ε are means over polarisations. The film is free-standing and has that mean ε, and the sunlight is AM1.5G. The sphere is far smaller than the wavelength, and a value for a range is a mean over photon energy. The dip is the lowest clear local minimum from 390 to 750 nm, and its place is only rough.", "The lowest plasmon is taken as the first energy at which ε₁ rises through zero with an ε₂ under 2, or under 5 if that zero is sharp. The strongest peak of energy loss can lie far higher. Over 8 eV ε₁ often grazes zero, so the plasmon can be many eV wide, and another zero could have counted. Its energy hasn't been tested against measurement."], "structure": {"cell": {"a": 4.565, "c": 5.809}, "sites": [["Hf", "2d", "1/3", "2/3", 0.3275], ["Zr", "1a", 0, 0, 0], ["Rh", "1b", 0, 0, 0.5], ["Rh", "2d", "1/3", "2/3", 0.7934]], "relaxed_in": "r²SCAN", "starting_structure": "a calculated one from the Alexandria database"}, "values": {"unscreened_plasma_energy_of_free_electrons_eV": 4.53, "least_unscreened_plasma_energy_over_polarisations_eV": 4.32, "polarisation_of_plasmon_and_onset": "along c", "lowest_plasmon_eV": 12.0, "interband_onset_eV": null, "reflectance_percent": {"450 nm": 37, "550 nm": 48, "633 nm": 57, "650 nm": 58}, "permittivity_at_633_nm": {"ε1": -5.5, "ε2": 14}, "dip_in_reflectance": {"wavelength_nm": 400, "reflectance_percent": 36}, "interband_ε2": {"0.5 eV": 125, "0.75 eV": 63, "1 eV": 36, "1.25 eV": 21, "1.5 eV": 18, "2 eV": 13, "3 eV": 9.7, "5 eV": 13}, "plasmonic_quality_−ε1/ε2_at_633_nm": 0.39, "colour_CIELAB": {"L*": 75, "a*": 5, "b*": 14, "C*": 15}, "sunlight_absorbed_by_an_opaque_piece_percent": 39, "daylight_through_a_10_nm_film_percent": 38, "width_of_hyperbolic_range_eV": 0.0, "absorption_of_a_small_sphere_in_water_um2_per_um3": {"400 to 700 nm": 20, "700 to 1350 nm": 5.5}, "mean_interband_ε2_from_800_to_2500_nm": 45}, "ground_state": {"method": "r²SCAN", "program": "dft", "energy_above_hull_meV_per_atom": 79, "magnetic_order": "none"}, "notes_on_the_results": {"notes": ["The free electrons' plasma energy is 4.53 eV (4.3 across c and 4.9 along c). The plasmon is given for light polarised along c, where the crystal conducts best. That polarisation's ε₁ first rises through zero at 2.37 eV, but with an ε₂ of 9.1 that is too damped to count as a plasmon. The lowest zero that is sharp, or has little loss, is the plasmon at 12.00 eV.", "Up to 8 eV, the mean ε₂ of the transitions between bands has a local peak of 17 at 4.3 eV. For light polarised along c, the ε₂ of the transitions between bands is already over 1 at 0.3 eV, the lowest energy that is looked at, so no onset is given. A clear window, in which it stays under 1 just above the plasmon, is looked for only where the plasmon lies under 5 eV.", "At 633 nm, depending on the polarisation, it reflects 58% across c and 54% along c, a contrast of 4 points.", "Between 0.5 and 5 eV, a small sphere of it in water absorbs with its most prominent peak at 2.37 eV, where its cross-section for each volume is 25 μm² per μm³ and ε is −1.1 + 9.4i for the polarisation that absorbs most. By 5 eV that cross-section has risen further, to 41. The sphere's plasmon needs ε₁ near −3.5 and a small ε₂.", "From 4.39 eV to 4.63 eV, ε₁ is negative for one polarisation and positive for another, and that is the widest of several such stretches. But to count as hyperbolic it has to be larger in size than ε₂ in both, and no such range is 0.05 eV wide. Within that stretch it comes nearest at 4.50 eV, where ε is 1.1 + 16i across c and −0.98 + 14i along c."]}, "run_times": {"this_property": ["r²SCAN single point with independent-particle optics (6 atoms, 800 k-points, 121 bands, k·p interpolation between the k-points): 2.2 min on 4 vCPUs (Intel Xeon)."]}}